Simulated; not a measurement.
{"formula": "ZrAlGe", "space_group": "Cmcm", "property": "Bader charges", "method": {"name": "r²SCAN, with Bader's analysis of the density", "program": "our DFT code", "known_error": "In our tests on over 100 crystals, our DFT code's and VASP's mean charges of an element differed by 0.01 e in the median, and by about 0.3 e at most, in perchlorates, where our DFT code's match a calculation with all the electrons."}, "notes": ["A Bader charge is not an oxidation state: in a salt it's usually smaller, and in an alloy it also counts how the atoms share the space.", "Our own script averages the atoms' charges, and gives any maximum of the density on a bond between two like atoms of a non-metal or metalloid to those atoms.", "Electrons between the atoms, as in an electride, count as an atom's unless the density has a maximum there."], "values": {"mean_charges_e": {"Zr": 1.23, "Al": -0.17, "Ge": -1.06}, "mean_basin_volumes_Å3": {"Zr": 15.4, "Al": 18.1, "Ge": 21.4}}, "structure": {"cell": {"a": 3.886, "b": 14.631, "c": 3.855}, "sites": [["Zr", "4c", 0, 0.0931, 0.25], ["Al", "4c", 0, 0.7515, 0.25], ["Ge", "4c", 0, 0.4283, 0.25]], "relaxed_in": "r²SCAN", "starting_structure": "a calculated one from the Alexandria database"}, "ground_state": {"method": "r²SCAN", "program": "our DFT code", "energy_above_hull_meV_per_atom": 78, "magnetic_order": "none"}, "run_times": {"this_property": ["Our DFT code, r²SCAN single point with Bader charges (6 atoms, 800 k-points): 24 s on 4 vCPUs (Intel Xeon)."]}}